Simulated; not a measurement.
{"formula": "Y2NiGa3", "space_group": "Pmm2", "property": "plasma frequency and Fermi velocity", "method": {"name": "r²SCAN", "program": "The DFT code and BoltzTraP2 26.3.1", "known_error": "In our tests on 28 metals, its plasma frequencies missed the measured ones by 13% in the median and were mostly too high, most of all in the magnets Fe and FeSn, at 1.7 and 2.6 times the measured."}, "notes": ["BoltzTraP2 interpolated the bands from 294 irreducible k-points. The sums over the Fermi surface are at 300 K, without spin–orbit coupling. The plasma frequency is Drude's, unscreened. All electrons are taken to have one mean free path λ, which isn't calculated. Correlations that make electrons heavier are left out."], "caution": "The crystal's structure or ground state is in some doubt; see the notes after the results.", "values": {"plasma_frequency_eV": 4.3, "rms_fermi_velocity_1e5_m_per_s": 5.22, "resistivity_times_mean_free_path_1e-16_ohm_m2": 15.1, "lowest_plasma_frequency_eV": 2.48, "highest_plasma_frequency_eV": 6.16, "resistivity_times_mean_free_path_along_best_axis_1e-16_ohm_m2": 7.73, "resistivity_times_mean_free_path_along_worst_axis_1e-16_ohm_m2": 41.7}, "structure": {"cell": {"a": 3.675, "b": 4.265, "c": 7.45}, "sites": [["Y", "1a", 0, 0, 0], ["Y", "1b", 0, 0.5, 0.4682], ["Ni", "1c", 0.5, 0, 0.3116], ["Ga", "1c", 0.5, 0, 0.6358], ["Ga", "1d", 0.5, 0.5, 0.1568], ["Ga", "1d", 0.5, 0.5, 0.8173]], "relaxed_in": "r²SCAN", "starting_structure": "a calculated one from the Alexandria database"}, "ground_state": {"method": "r²SCAN", "program": "dft", "energy_above_hull_meV_per_atom": 34, "magnetic_order": "none"}, "notes_on_the_results": {"notes": ["The plasma frequency is 6.16 eV along a, 3.37 along b and 2.48 along c, with a root mean square of 4.30. On their own k-mesh, these sums have 0.51 states per eV and atom at the Fermi level.", "The resistivity times λ is 7.73 × 10⁻¹⁶ Ω m² along a, 22.2 along b and 41.7 along c, with a harmonic mean of 15.1.", "The remaining notes are on the crystal's structure and ground state.", "The crystal lies 34 meV per atom above another structure of this formula, one built by analogy with a form of Lu₂CoGa₃, in space group P6_3/mmc."]}, "run_times": {"this_property": ["r²SCAN single point with band energies (6 atoms, 392 k-points, bands at 120 k-points): 21 s on 4 vCPUs (Intel Xeon).", "r²SCAN single point with band energies, 2 runs (6 atoms, 392 k-points): 8 s (bands at 294 k-points) and 8 s (bands at 320 k-points) on 16 vCPUs (AMD EPYC).", "BoltzTraP2, band interpolation and Boltzmann transport, 2 runs (6 atoms, 5 bands): 6 s (120 irreducible k-points) and 7 s (294 irreducible k-points) on 4 vCPUs (Intel Xeon).", "Together these used 6.5 vCPU-minutes."]}}